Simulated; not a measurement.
{"formula": "C8H20N4P2S2", "space_group": "P2_1/c", "property": "orbital make-up of the electronic states", "method": {"name": "r²SCAN+rVV10, with Löwdin's projections of the states", "program": "our DFT code", "known_error": "In our tests on 61 crystals, our DFT code and VASP agreed within 0.05 eV on a centre and 1 point on a share nine times in ten, but another choice of orbitals often changes a share by 10 to 60% of itself, and typically moves a centre by 0.1 eV, or by 0.3 for an early metal's d and 0.7 for a metal's p."}, "notes": ["Our DFT code projects the states on free atoms' orbitals, made orthogonal by Löwdin's method, and our own script averages over energy, so counts and shares are approximate.", "A shell's centre is the mean energy of the middle 80% of its filled states, over all its element's atoms, and its marks are the means around their 10% and 90% points. Its count includes its share of the bonds, so a formally empty shell has one too.", "Energies are from the valence-band top, and states are counted down to −12 eV. A shell may have gaps between its marks, so its centre is a mean and needn't be a level. Weight in a distant band can pull a mark far out, and the centre too.", "The shares of the highest filled and the lowest empty state are means over any states that are degenerate with them. Those within 0.3 eV can differ, since a flatter band nearby can outweigh that state.", "The rest of the states lies in shells that aren't named, such as most elements' outer s, or in no orbital, as between the atoms.", "The remaining notes are on the crystal's structure and ground state.", "In a crystal of molecules, the gap in r²SCAN+rVV10 was typically 35 to 45% narrower than by G₀W₀ in our tests."], "caution": "Some of these results are doubtful; see the notes after them.", "structure": {"cell": {"a": 6.33, "b": 11.765, "c": 10.788, "beta": 115.67}, "sites": [["C", "4e", 0.0953, 0.0103, 0.0678], ["C", "4e", 0.0838, 0.6677, 0.1134], ["C", "4e", 0.1252, 0.1787, 0.7662], ["C", "4e", 0.3313, 0.5415, 0.6084], ["H", "4e", 0.0507, 0.6848, 0.818], ["H", "4e", 0.0645, 0.59, 0.0544], ["H", "4e", 0.138, 0.1027, 0.8267], ["H", "4e", 0.1236, 0.7379, 0.0609], ["H", "4e", 0.2258, 0.6582, 0.2167], ["H", "4e", 0.2529, 0.1748, 0.7234], ["H", "4e", 0.336, 0.5944, 0.527], ["H", "4e", 0.3776, 0.0546, 0.3107], ["H", "4e", 0.3818, 0.5937, 0.7009], ["H", "4e", 0.4633, 0.4743, 0.6323], ["P", "4e", 0.1842, 0.1972, 0.3731], ["N", "4e", 0.0466, 0.0746, 0.1496], ["N", "4e", 0.2156, 0.0895, 0.2794], ["S", "4e", 0.4662, 0.204, 0.5473]], "relaxed_in": "r²SCAN+rVV10", "starting_structure": "a measured one from the Crystallography Open Database"}, "values": {"filled_shells": {"C 2p": {"electrons_per_atom": 3.2, "centre_eV": -5.35, "lower_mark_eV": -7.5, "upper_mark_eV": -2.7}, "H 1s": {"electrons_per_atom": 0.6, "centre_eV": -5.48, "lower_mark_eV": -8.4, "upper_mark_eV": -3.7}, "P 3p": {"electrons_per_atom": 1.7, "centre_eV": -5.28, "lower_mark_eV": -8.2, "upper_mark_eV": -3.1}, "N 2p": {"electrons_per_atom": 3.5, "centre_eV": -5.16, "lower_mark_eV": -10.0, "upper_mark_eV": -0.8}, "S 3p": {"electrons_per_atom": 4.7, "centre_eV": -1.47, "lower_mark_eV": -4.4, "upper_mark_eV": -0.7}}, "shares_within_0.3_eV_of_the_valence_band_top_percent": {"N 2p": 68, "C 2p": 20, "S 3p": 6, "H 1s": 2, "the rest": 4}, "shares_within_0.3_eV_of_the_conduction_band_bottom_percent": {"N 2p": 60, "C 2p": 28, "H 1s": 3, "P 3p": 2, "S 3p": 1, "the rest": 6}, "shares_of_the_highest_filled_state_percent": {"N 2p": 69, "C 2p": 21, "S 3p": 5, "H 1s": 2, "the rest": 3}, "shares_of_the_lowest_empty_state_percent": {"N 2p": 59, "C 2p": 28, "H 1s": 4, "P 3p": 3, "S 3p": 1, "the rest": 6}}, "ground_state": {"method": "r²SCAN+rVV10", "program": "our DFT code", "energy_above_hull_meV_per_atom": 147, "magnetic_order": "none"}, "notes_on_the_results": {"notes": ["What a shell has below the lowest energy that is counted, as in the 2s bands of N, O and F, is left out, so its count can be short. That limit may run through a band here, so the marks and centres of N 2p may depend on it."]}, "run_times": {"this_property": ["Our DFT code, r²SCAN+rVV10 single point with density of states (72 atoms, 36 k-points, 270-point k-mesh for the density of states): 98 s on 16 vCPUs (AMD EPYC)."]}}